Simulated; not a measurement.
{"formula": "AlTi2VO6", "space_group": "P1", "property": "phonon spectrum", "method": {"name": "harmonic phonons by finite displacements in r²SCAN+U", "program": "The DFT code for the forces and phonopy 4.13 for the dynamical matrices, with our own scripts for the force constants, their interpolation and the sums", "known_error": "In our tests of r²SCAN on magnetic insulators, mostly with a U, the highest optical frequency at Γ, without any longitudinal shift, was typically 1% from the measured one and at worst 35% (17 crystals), and the entropy, which lacks the spins' part, up to 22% too low (4). Those tests had phonopy's usual interpolation, and not this one, which hasn't been tested against measurement. It's least sure for the softest sound waves, which it can make too stiff or too soft, and so for the displacements, above all in layers, chains or molecules."}, "notes": ["The force constants are from frozen waves at 8 distinct wavevectors, on a superlattice that is at least 10 Å across.", "The LO–TO splitting is from Born charges and ε∞ found by perturbation theory with PBEsol+U, on the crystal as relaxed in PBEsol+U, with a U of 4 eV on Ti and 2.4 eV on V, so the longitudinal modes and the highest frequency are less sure than the rest.", "The optical frequencies at Γ are without the shift of the longitudinal modes.", "The sums over the modes are given whether or not the crystal survives to each temperature, and leave out anharmonicity, thermal expansion and the spins' part.", "An instability between the calculated wavevectors could be missed, as could a weak one to a uniform strain.", "The Debye temperature is that of a Debye spectrum with the same mean frequency, and can lie far from the usual one, which rests on the sound waves.", "Wavevectors q are in the reciprocal axes of the conventional cell.", "The remaining notes are on the crystal's structure and ground state.", "In our tests on oxides, the gap in r²SCAN with a U missed measured ones by 0.5 eV on average, and was about as often too wide as too narrow.", "r²SCAN+U can choose the wrong magnetic order, or give one to a crystal that really has none.", "With a U, an order of the d orbitals can distort a crystal far more than it really does."], "caution": "Some of these results are doubtful; see the notes after them.", "structure": {"cell": {"a": 5.04, "b": 5.042, "c": 5.385, "alpha": 62.12, "beta": 89.85, "gamma": 60.13}, "sites": [["Al", "1a", 0, 0, 0], ["Ti", "1a", 0.3008, 0.4037, 0.8977], ["Ti", "1a", 0.7986, 0.4038, 0.3943], ["V", "1a", 0.4975, 0.0058, 0.4958], ["O", "1a", 0.0743, 0.1934, 0.197], ["O", "1a", 0.1865, 0.2, 0.7135], ["O", "1a", 0.3878, 0.5391, 0.1982], ["O", "1a", 0.6106, 0.4792, 0.7167], ["O", "1a", 0.736, 0.8741, 0.199], ["O", "1a", 0.9079, 0.903, 0.712]], "relaxed_in": "r²SCAN+U (U = 1.4 eV on Ti and 1 eV on V)", "starting_structure": "a calculated one from the Alexandria database"}, "values": {"has_imaginary_modes": false, "highest_frequency_cm-1": 719, "optical_frequencies_at_gamma_cm-1": [217, 232, 237, 260, 284, 289, 321, 324, 347, 365, 373, 376, 383, 421, 423, 429, 441, 485, 488, 494, 516, 549, 554, 604, 609, 629, 684], "highest_longitudinal_frequency_at_gamma_cm-1": 719, "frequencies_at_zone_boundary_cm-1": {"q = (0, 0, 1/2)": [128, 161, 168, 174, 222, 226, 262, 267, 278, 321, 330, 344, 363, 371, 384, 393, 399, 430, 440, 457, 487, 490, 503, 543, 549, 595, 608, 614, 694, 712], "q = (0, 1/2, 0)": [132, 162, 184, 194, 220, 232, 239, 251, 282, 303, 321, 334, 358, 383, 386, 406, 422, 428, 457, 464, 481, 510, 518, 524, 537, 571, 601, 635, 666, 688], "q = (1/2, 1/2, 1/2)": [137, 167, 180, 193, 223, 230, 239, 251, 282, 310, 321, 337, 365, 380, 391, 398, 413, 420, 451, 465, 482, 507, 520, 530, 544, 571, 606, 631, 668, 690], "q = (1/2, 0, 1/2)": [140, 160, 187, 193, 227, 232, 238, 252, 284, 309, 322, 337, 366, 376, 390, 396, 418, 431, 451, 465, 487, 504, 517, 526, 545, 571, 608, 626, 657, 699], "q = (1/2, 1/2, 0)": [155, 169, 175, 184, 204, 232, 268, 278, 296, 309, 315, 345, 351, 363, 382, 388, 394, 422, 434, 458, 475, 504, 513, 533, 541, 578, 617, 635, 672, 700], "q = (0, 1/2, 1/2)": [157, 167, 174, 187, 216, 230, 254, 280, 295, 312, 323, 332, 353, 356, 380, 399, 409, 429, 438, 465, 480, 503, 516, 523, 539, 573, 619, 632, 670, 697], "q = (1/2, 0, 0)": [157, 168, 175, 184, 202, 235, 270, 280, 300, 312, 320, 334, 345, 351, 380, 383, 415, 430, 436, 456, 471, 504, 512, 530, 544, 566, 626, 642, 665, 701]}, "dispersion_cm-1": {"(ζ, 0, 0)": {"ζ = 0": [0, 0, 0, 230, 237, 243, 277, 285, 289, 321, 328, 352, 366, 374, 376, 407, 421, 424, 439, 442, 487, 490, 515, 537, 551, 603, 607, 628, 675, 688], "ζ = 1/4*": [88, 98, 164, 208, 223, 237, 253, 282, 294, 318, 323, 339, 356, 367, 390, 402, 411, 427, 441, 449, 475, 495, 511, 536, 551, 582, 614, 642, 663, 697], "ζ = 1/2": [157, 168, 175, 184, 202, 235, 270, 280, 300, 312, 320, 334, 345, 351, 380, 383, 415, 430, 436, 456, 471, 504, 512, 530, 544, 566, 626, 642, 665, 701]}, "(0, ζ, 0)": {"ζ = 0": [0, 0, 0, 217, 232, 243, 279, 285, 290, 324, 324, 351, 367, 374, 377, 410, 421, 429, 432, 452, 485, 491, 514, 539, 550, 602, 607, 626, 679, 699], "ζ = 1/4*": [91, 101, 183, 199, 219, 226, 251, 260, 300, 315, 331, 339, 348, 379, 391, 407, 420, 435, 443, 461, 477, 500, 511, 529, 546, 584, 604, 634, 670, 698], "ζ = 1/2": [132, 162, 184, 194, 220, 232, 239, 251, 282, 303, 321, 334, 358, 383, 386, 406, 422, 428, 457, 464, 481, 510, 518, 524, 537, 571, 601, 635, 666, 688]}, "(0, 0, ζ)": {"ζ = 0": [0, 0, 0, 218, 232, 240, 273, 284, 289, 321, 324, 363, 373, 376, 378, 397, 422, 425, 432, 477, 488, 491, 496, 548, 553, 602, 608, 613, 681, 719], "ζ = 1/4*": [79, 90, 151, 200, 219, 234, 254, 266, 288, 321, 340, 354, 367, 381, 389, 390, 409, 422, 439, 466, 484, 491, 498, 546, 551, 598, 608, 613, 689, 715], "ζ = 1/2": [128, 161, 168, 174, 222, 226, 262, 267, 278, 321, 330, 344, 363, 371, 384, 393, 399, 430, 440, 457, 487, 490, 503, 543, 549, 595, 608, 614, 694, 712]}}, "density_of_states": {"bin_width_cm-1": 40, "percent_of_modes": [0, 0, 1, 4, 6, 9, 6, 7, 8, 10, 9, 8, 8, 7, 4, 6, 3, 4]}, "mean_frequency_cm-1": 396, "mean_frequency_by_element_cm-1": {"Al": 401, "Ti": 290, "V": 264, "O": 453}, "debye_temperature_of_the_mean_frequency_K": 760, "widest_gap_cm-1": 12, "branch_groups": [{"branches": 25, "range_cm-1": [0, 554], "kinetic_energy_percent": {"O": 54, "Ti": 23, "V": 12, "Al": 11}}, {"branches": 3, "range_cm-1": [566, 647], "kinetic_energy_percent": {"O": 91}}, {"branches": 2, "range_cm-1": [653, 719], "kinetic_energy_percent": {"O": 87}}], "zero_point_energy_meV_per_atom": 73.7, "vibrational_free_energy_meV_per_atom": {"50 K": 74, "100 K": 73, "200 K": 68, "298 K": 56, "600 K": -16, "1000 K": -165}, "vibrational_entropy_J_per_K_mol_atoms": {"50 K": 0.3, "100 K": 2.2, "200 K": 8.5, "298 K": 14.9, "600 K": 29.6, "1000 K": 41.7}, "isochoric_heat_capacity_J_per_K_mol_atoms": {"50 K": 1.0, "100 K": 5.1, "200 K": 13.6, "298 K": 18.3, "600 K": 22.9, "1000 K": 24.2}, "isochoric_specific_heat_at_298_K_J_per_g_K": 0.678, "mean_on_site_force_constant_N_per_m": {"Al": 284, "Ti": 287, "V": 240, "O": 212}, "rms_displacement_along_one_axis_at_298_K_Å": {"Al": 0.062, "Ti": 0.061, "V": 0.06, "O": 0.068}, "rms_displacement_along_one_axis_at_0_K_Å": {"Al": 0.043, "Ti": 0.039, "V": 0.038, "O": 0.052}, "rms_displacement_by_axis_at_298_K_Å": {"Al": {"a": 0.061, "b": 0.062, "c": 0.062}, "Ti": {"a": 0.06, "b": 0.061, "c": 0.061}, "V": {"a": 0.06, "b": 0.06, "c": 0.06}, "O": {"a": 0.068, "b": 0.068, "c": 0.069}}}, "ground_state": {"method": "r²SCAN+U", "program": "dft", "energy_above_hull_meV_per_atom": 37, "magnetic_order": "antiferromagnetic"}, "notes_on_the_results": {"notes": ["For the interpolation, each force constant, apart from the dipoles' part, which is summed by Ewald's method, is shared among its pair's periodic images, with weights that fall as the seventh power of their distance, and the shares are then adjusted to meet Born and Huang's conditions of rotational invariance and zero stress. That leaves the modes at the superlattice's own wavevectors as they were calculated.", "The zone's boundary is listed only where a wave doubles the cell. The softest mode there has 37% of its kinetic energy on Ti, 34% on O and 20% on V.", "The forces are those of its calculated antiferromagnetic order at 0 K.", "Its d or f orbitals are ordered, and how its modes split depends on which of their states the search found.", "The dispersion's lines are in the reciprocal axes of the conventional cell, and run from Γ up to the wave that doubles the primitive cell. A point with * is interpolated, which is least sure for the lowest branches, and can make a real mode imaginary, or an imaginary one real. At ζ = 0 the longitudinal modes have their shift for that direction.", "The remaining notes are on the crystal's structure and ground state.", "The crystal's structure is within 0.1 Å of space group R3.", "The crystal's relaxation began in space group R3 with 10 atoms in the primitive cell, and didn't keep that symmetry."]}, "run_times": {"this_property": ["r²SCAN+U single point, 280 runs (spin-polarised): from 31 s (20 atoms, 256 k-points) to 2.2 min (40 atoms, 128 k-points) on 16 vCPUs, summing to 6.1 h.", "PBEsol+U single point, 4 runs (20 atoms, spin-polarised): from 13 s (24 k-points, light settings) to 31 s (54 k-points) on 4 vCPUs (AMD EPYC), summing to 78 s.", "PBEsol+U single point (20 atoms, 200 k-points, spin-polarised): 25 s on 16 vCPUs (AMD EPYC).", "PBEsol+U search for the lowest filling of the orbitals, 2 runs (20 atoms, 18 k-points, spin-polarised, light settings): 12 to 83 s each on 4 vCPUs (AMD EPYC).", "PBEsol+U relaxation (20 atoms, 54 k-points, spin-polarised, 6 steps): 26 s on 16 vCPUs (AMD EPYC).", "PBEsol+U single point with band energies, 3 runs (20 atoms, 200 k-points, spin-polarised): from 24 s (bands at 15 k-points) to 36 s (bands at 134 k-points) on 16 vCPUs (AMD EPYC), summing to 88 s.", "PBEsol+U DFPT permittivity and Born charges with their ground state (20 atoms, 108 k-points, 144-point k-mesh for the field's response in a reduced basis, spin-polarised): 4.3 min on 16 vCPUs (AMD EPYC).", "phonopy, phonon spectrum and thermal properties from given force constants (10 atoms): 6 s on 4 vCPUs (AMD EPYC).", "phonopy, phonon spectrum and thermal properties from given force constants (10 atoms): 67 s on 1 vCPU (Intel Xeon).", "phonopy, phonon density of states from given force constants (10 atoms): 29 s on 1 vCPU (Intel Xeon).", "phonopy, phonon dispersion from given force constants (10 atoms): 1 s on 1 vCPU (Intel Xeon).", "Together these used 100 vCPU-hours."]}}